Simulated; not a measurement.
{"formula": "ZnNi2O4", "space_group": "Cm", "property": "orbital make-up of the electronic states", "method": {"name": "r²SCAN+U (U = 2.4 eV on Ni), with Löwdin's projections of the states", "program": "our DFT code", "known_error": "In our tests on eleven compounds of Cr to Ni, VASP's U, which acts on other orbitals than our DFT code's, gave the d states 1 to 9 points more of the valence edge, in one made the lowest empty state another band's, and moved the d states' centre up by up to 0.4 eV and the anion's p down by up to 0.6 in the five where those were compared, while another choice of orbitals often changes a share by 10 to 60% of itself."}, "notes": ["Our DFT code projects the states on free atoms' orbitals, made orthogonal by Löwdin's method, and our own script averages over energy, so counts and shares are approximate.", "A shell's centre is the mean energy of the middle 80% of its filled states, over all its element's atoms, and its marks are the means around their 10% and 90% points. Its count includes its share of the bonds, so a formally empty shell has one too.", "What a shell has below the lowest energy that is counted, as in the 2s bands of N, O and F, is left out, so its count can be short.", "In our tests against measurement (in arXiv:1505.05245 and arXiv:2007.11150), r²SCAN put the d states of Zn and Cd 1.6 to 3.2 eV too high.", "Energies are from the valence-band top, and states are counted down to −12 eV, or −17 for Zn 3d. A shell may have gaps between its marks, so its centre is a mean and needn't be a level. Weight in a distant band can pull a mark far out, and the centre too.", "The U lowers the filled states of the shell that it acts on and raises the empty ones, so these figures depend on its size.", "The shares of the highest filled and the lowest empty state are means over any states that are degenerate with them. Those within 0.3 eV can differ, since a flatter band nearby can outweigh that state.", "The rest of the states lies in shells that aren't named, such as most elements' outer s, or in no orbital, as between the atoms. Most metals' empty p shells aren't projected on, so their neighbours' counts and shares take in part of that weight.", "The remaining notes are on the crystal's structure and ground state.", "In our tests on oxides of divalent Mn or Ni, the gap in r²SCAN with a U was mostly too narrow, by up to 1.8 eV.", "r²SCAN+U can choose the wrong magnetic order, or give one to a crystal that really has none.", "With a U, an order of the d orbitals can distort a crystal far more than it really does."], "caution": "The crystal's structure or ground state is in some doubt; see the notes after the results.", "structure": {"cell": {"a": 10.026, "b": 5.784, "c": 14.337, "beta": 90.94}, "sites": [["Zn", "2a", 0, 0, 0], ["Zn", "2a", 0.0044, 0, 0.6166], ["Zn", "2a", 0.0142, 0, 0.2361], ["Zn", "2a", 0.3312, 0, 0.666], ["Zn", "2a", 0.6644, 0, 0.3338], ["Zn", "2a", 0.6727, 0, 0.9516], ["Ni", "2a", 0.1714, 0, 0.4496], ["Ni", "2a", 0.3392, 0, 0.2844], ["Ni", "2a", 0.3441, 0, 0.9043], ["Ni", "2a", 0.5077, 0, 0.1195], ["Ni", "2a", 0.6755, 0, 0.5702], ["Ni", "2a", 0.8398, 0, 0.7846], ["Ni", "4b", 0.0886, 0.2501, 0.7844], ["Ni", "4b", 0.2575, 0.2501, 0.119], ["Ni", "4b", 0.4204, 0.25, 0.45], ["O", "2a", 0.0176, 0, 0.3721], ["O", "2a", 0.153, 0, 0.7148], ["O", "2a", 0.1935, 0, 0.1876], ["O", "2a", 0.3245, 0, 0.5288], ["O", "2a", 0.3571, 0, 0.0399], ["O", "2a", 0.4848, 0, 0.3808], ["O", "2a", 0.5228, 0, 0.8546], ["O", "2a", 0.6611, 0, 0.1973], ["O", "2a", 0.6886, 0, 0.7058], ["O", "2a", 0.8221, 0, 0.05], ["O", "2a", 0.8538, 0, 0.5198], ["O", "2a", 0.9934, 0, 0.8635], ["O", "4b", 0.0847, 0.2288, 0.5202], ["O", "4b", 0.095, 0.273, 0.048], ["O", "4b", 0.2526, 0.2715, 0.8549], ["O", "4b", 0.2589, 0.2237, 0.3776], ["O", "4b", 0.4194, 0.2239, 0.1908], ["O", "4b", 0.4266, 0.2731, 0.7131]], "relaxed_in": "r²SCAN+U (U = 2.4 eV on Ni)", "starting_structure": "a calculated one from the Materials Project"}, "values": {"filled_shells": {"Zn 3d": {"electrons_per_atom": 9.9, "centre_eV": -5.1, "lower_mark_eV": -6.5, "upper_mark_eV": -3.0}, "Ni 3d": {"electrons_per_atom": 8.1, "centre_eV": -3.82, "lower_mark_eV": -6.3, "upper_mark_eV": -1.7}, "O 2p": {"electrons_per_atom": 5.1, "centre_eV": -3.88, "lower_mark_eV": -6.7, "upper_mark_eV": -1.1}}, "shares_within_0.3_eV_of_the_valence_band_top_percent": {"O 2p": 66, "Ni 3d": 29, "Zn 3d": 3, "the rest": 2}, "shares_within_0.3_eV_of_the_conduction_band_bottom_percent": {"Ni 3d": 46, "O 2p": 45, "Zn 3d": 1, "the rest": 9}, "shares_of_the_highest_filled_state_percent": {"O 2p": 66, "Ni 3d": 29, "Zn 3d": 2, "the rest": 3}, "shares_of_the_lowest_empty_state_percent": {"Ni 3d": 47, "O 2p": 42, "Zn 3d": 1, "the rest": 10}, "other_spins_edge_below_the_valence_band_top_eV": 0.43, "other_spins_edge_above_the_conduction_band_bottom_eV": 0.4, "top_and_bottom_have_opposite_spins": false}, "ground_state": {"method": "r²SCAN+U", "program": "our DFT code", "energy_above_hull_meV_per_atom": 44, "magnetic_order": "ferrimagnetic"}, "notes_on_the_results": {"notes": ["The remaining notes are on the crystal's structure and ground state.", "The crystal's relaxation began in space group P3m1 with 42 atoms in the primitive cell, and didn't keep that symmetry.", "The crystal lies 44 meV per atom above another structure of this formula, one from the Materials Project in space group I4_1/a.", "The electrons with a U may settle in several states, and this is the lowest that a search found in this cell."]}, "run_times": {"this_property": ["Our DFT code, r²SCAN+U single point with density of states (42 atoms, 108 k-points, 484-point k-mesh for the density of states, spin-polarised): 9.7 min on 16 vCPUs (AMD EPYC)."]}}